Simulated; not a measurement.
{"formula": "C28H28P6", "space_group": "P-1", "property": "band gap", "method": {"name": "HSE06, without phonons or spin–orbit coupling, but for the values that name the coupling", "program": "dft", "known_error": ""}, "notes": ["Coordinates of k are in the reciprocal axes of the conventional cell."], "values": {"band_gap_eV": 3.88, "gap_type": "indirect, but nearly direct", "valence_top_at": "zone-boundary point k = (0, 0.5, 0)", "conduction_bottom_at": "zone-boundary point k = (0.5, 0, −0.5)", "least_direct_gap_eV": 3.9, "least_direct_gap_at": "zone-boundary point k = (0.5, 0, −0.5)", "band_gap_with_spin_orbit_eV": 3.88}, "structure": {"cell": {"a": 7.84, "b": 9.343, "c": 9.648, "alpha": 97.13, "beta": 102.44, "gamma": 105.36}, "sites": [["C", "2i", 0.0101, 0.2458, 0.3705], ["C", "2i", 0.0393, 0.7209, 0.2499], ["C", "2i", 0.0526, 0.432, 0.8097], ["C", "2i", 0.0639, 0.1785, 0.7402], ["C", "2i", 0.0545, 0.8495, 0.926], ["C", "2i", 0.1239, 0.1989, 0.1612], ["C", "2i", 0.1553, 0.2459, 0.3095], ["C", "2i", 0.1697, 0.8012, 0.7166], ["C", "2i", 0.2001, 0.8496, 0.8654], ["C", "2i", 0.2428, 0.4825, 0.8559], ["C", "2i", 0.2539, 0.2297, 0.7869], ["C", "2i", 0.2926, 0.622, 0.5152], ["C", "2i", 0.3441, 0.3819, 0.8443], ["C", "2i", 0.3597, 0.6427, 0.3801], ["H", "2i", 0.0041, 0.9406, 0.3051], ["H", "2i", 0.0227, 0.487, 0.179], ["H", "2i", 0.0374, 0.2805, 0.4867], ["H", "2i", 0.0807, 0.8877, 0.0411], ["H", "2i", 0.1433, 0.5785, 0.4868], ["H", "2i", 0.2378, 0.198, 0.1145], ["H", "2i", 0.294, 0.2807, 0.3781], ["H", "2i", 0.3116, 0.6015, 0.9007], ["H", "2i", 0.3122, 0.5364, 0.3012], ["H", "2i", 0.3316, 0.1503, 0.7777], ["H", "2i", 0.3389, 0.8867, 0.9346], ["H", "2i", 0.3453, 0.5397, 0.5686], ["H", "2i", 0.4923, 0.4219, 0.8799], ["H", "2i", 0.5095, 0.6787, 0.4047], ["P", "2i", 0.2897, 0.7913, 0.2923], ["P", "2i", 0.35, 0.9591, 0.4926], ["P", "2i", 0.3719, 0.8035, 0.6494]], "relaxed_in": "r²SCAN+rVV10", "starting_structure": "a measured one from the Crystallography Open Database"}, "ground_state": {"method": "r²SCAN+rVV10", "program": "dft", "energy_above_hull_meV_per_atom": 142, "band_gap_eV": 3.15, "magnetic_order": "none"}, "notes_on_the_results": {"notes": ["Spin–orbit coupling doesn't change the gap in r²SCAN on this structure, and so is taken not to change HSE06's."]}, "run_times": {"this_property": ["HSE06 single point with band energies (62 atoms, 12 k-points, bands at 6 k-points): 17 s on 32 vCPUs (AMD EPYC).", "r²SCAN single point, 2 runs (62 atoms): 5 s (18 k-points) and 12 s (60 k-points) on 16 vCPUs (AMD EPYC).", "r²SCAN single point with band energies, 3 runs (62 atoms, 18 k-points): from 9 s (bands at 30 k-points) to 24 s (bands at 78 k-points) on 16 vCPUs (AMD EPYC), summing to 43 s.", "r²SCAN+SOC single point with band energies (62 atoms, 18 k-points, with a search for the band edges over many further k-points): 17 s on 16 vCPUs (AMD EPYC).", "Together these used 30 vCPU-minutes.", "Of these, the runs added for a study of the band edges with spin–orbit coupling (methods run: r²SCAN, r²SCAN+SOC) used 21 vCPU-minutes.", "A calculation may also rest on runs that weren't added for it."]}}